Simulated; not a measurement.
{"formula": "Na2CaPbF6", "space_group": "R3", "property": "band gap", "method": {"name": "HSE06, without phonons or spin–orbit coupling, but for the values that name the coupling", "program": "dft", "known_error": "In our tests on ten halides of Tl or Pb, HSE06 without spin–orbit coupling missed the measured gap by 0.3 eV on average, either way."}, "notes": ["The change that spin–orbit coupling makes to the gap is from HSE06 made self-consistent with it.", "In our tests on five halides of Tl or Pb, HSE06's gap with the coupling was 0.4 to 1.0 eV narrower than the measured one.", "Coordinates of k are in the reciprocal axes of the conventional cell."], "structure": {"cell": {"a": 5.915, "c": 15.099}, "sites": [["Na", "3a", 0, 0, 0], ["Na", "3a", 0, 0, 0.4962], ["Ca", "3a", 0, 0, 0.7088], ["Pb", "3a", 0, 0, 0.2182], ["F", "9b", 0.0367, 0.2955, 0.6048], ["F", "9b", 0.0386, 0.6708, 0.7705]], "relaxed_in": "r²SCAN", "starting_structure": "a calculated one from the Alexandria database"}, "values": {"band_gap_eV": 6.17, "gap_type": "direct", "valence_top_at": "zone-boundary point k = (0, 0, 1.5)", "conduction_bottom_at": "zone-boundary point k = (0, 0, 1.5)", "least_direct_gap_eV": 6.17, "band_gap_with_spin_orbit_eV": 5.79, "least_direct_gap_with_spin_orbit_eV": 5.79}, "ground_state": {"method": "r²SCAN", "program": "dft", "energy_above_hull_meV_per_atom": 51, "band_gap_eV": 5.26, "band_gap_with_spin_orbit_eV": 4.87, "magnetic_order": "none"}, "notes_on_the_results": {"notes": ["The valence bands are as high at a point near k = (0.19, −0.14, 1.5), to within 0.01 eV."]}, "run_times": {"this_property": ["HSE06 single point with band energies, 2 runs (10 atoms, bands at 4 k-points): 18 s (3×3×3 k-mesh) and 23 s (50 k-points) on 16 vCPUs (Intel Xeon).", "HSE06+SOC single point with band energies (10 atoms, 3×3×3 k-mesh, bands at 4 k-points): 2.0 min on 16 vCPUs (Intel Xeon).", "Together these used 43 vCPU-minutes."]}}